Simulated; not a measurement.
{"material": "amorphous SiO₂/largely crystalline HfO₂ with an oxide layer of 50% B and 50% Ce", "family": "dipole layers between amorphous silica and largely crystalline hafnia", "design": {"dopant": "B", "codopant": "Ce", "share": 50}, "added_cations_1e14_per_cm2": {"B": 3.63, "Ce": 3.63}, "method": "Learned potentials made this structure. NEP89 quenched the two films, and PET-MAD relaxed them, and then, with every mass set to 25 u, melted the middle of the stack at 5000 K, held it at 3200 K for 4.5 ps, cooled it to 1400 K in 9 ps and then to 100 K, and relaxed it. r²SCAN at 500 eV (PAW, Γ point, dipole correction) then relaxed it for up to 12 steps, towards 0.12 eV/Å. Atoms tagged 0 stayed where the potentials put them, and those tagged 2 moved as one body. The undoped stacks' and crystalline oxides' values were calculated beforehand in the DFT code, with the same PAW files. A threshold shift is the vacuum step of a blank, which is the same stack with a layer of HfO₂, less this stack's.", "check_against_measurements": "This method missed its check: for six elements, differences between mean shifts were 0.32 V off, where 0.25 was allowed and predicting no change gives 0.44. That supports a large change's direction, and not its size. The other quantities are unchecked. No measured shift was compared for B. No measured shift was compared for Ce.", "limits": "There is no silicon channel, gate metal or fixed charge, and the layer was put at the interface by hand. The potentials have no explicit long-range electrostatics. PET-MAD's energies favour large dipoles more than r²SCAN's do, so it probably exaggerates differences between layers. The slab's free faces can set its gap. The melt's height is fixed by an assumed volume for each oxide, which the added thickness mostly repeats.", "note": "This is one small glass. Its step scatters from glass to glass by 0.6 to 1.2 V, depending on the layer, so only the mean of many is a prediction. A state's shares are as the DFT code divides it among the atoms, and another division would give other shares.", "zero_of_the_shifts": "The blank only adds HfO₂ to HfO₂, which should shift nothing, yet its vacuum step lies 0.26 ± 0.05 V from that of the stack with no layer, for an unknown cause. So the zero of these shifts is unsure by about that much, and those from the blank were mostly more negative than the measured ones.", "threshold_shift_of_all_cells_V": {"mean": -0.518, "standard_error": 0.064, "cells": 124, "mean_from_the_stack_with_no_layer": -0.257}, "r2SCAN": {"vacuum_step_hafnia_less_silica_eV": -1.033, "slab_gap_eV": 1.372, "highest_filled_state_shares": {"O": 0.95, "Si": 0.0, "Hf": 0.04, "Ce": 0.0, "B": 0.0}, "lowest_empty_state_shares": {"O": 0.03, "Si": 0.0, "Hf": 0.0, "Ce": 0.97, "B": 0.0}, "threshold_shift_V": -0.593, "largest_force_left_eV_per_angstrom": 0.113, "dopants": {"B": {"effective_coordination_number": 2.89, "oxygen_bond_angstrom": 1.373, "share_of_its_oxygens_on_Si": 0.2, "share_of_its_oxygens_on_Hf": 0.5}, "Ce": {"effective_coordination_number": 4.3, "oxygen_bond_angstrom": 2.177, "share_of_its_oxygens_on_Si": 0.27, "share_of_its_oxygens_on_Hf": 0.53}}, "Si_O_Si_bridges": 44, "oxygens_on_one_Si": 8, "O_O_bonds": 0}, "structure_from_the_learned_potentials": {"cell_angstrom": [10.5, 10.5, 29.0], "elements": "O Si O O O O O O O O O O O Si Si Si O O Si Si O O O O Si Si O Si Si O Si O Si O O O O Si O Si Si O O O Si O O O O O Si O O O O O O O Si O Si O Si O O Si Si Si Si O O O O Hf O O O Hf O O O Hf O O Hf O O Hf Hf O O Hf O O O O Hf O O O O Hf Hf O Hf O Hf Hf O Hf O O O Hf O O Hf O O Hf O O O Hf Hf O Hf O O O O Hf Hf O O Hf O O O O O Hf O O Ce O Ce O O Ce O O O O O O O B B B O O B O O Ce", "tags": "1001100011101111001100100000111001101100011111010110100111100001110011001211212221112211222111111221212222212112122211212211211122122112211122211111111111111111111111", "positions_angstrom": [[0.127, 9.895, 19.98], [8.002, 7.991, 5.905], [7.133, 3.147, 7.276], [7.896, 6.649, 9.387], [10.292, 2.404, 13.128], [8.863, 3.274, 5.368], [6.727, 7.056, 5.519], [1.797, 2.548, 8.355], [2.777, 6.386, 14.621], [3.812, 5.845, 10.967], [1.337, 5.323, 10.378], [3.029, 1.208, 6.441], [0.879, 9.493, 11.339], [7.174, 0.492, 10.616], [9.645, 3.189, 11.846], [2.106, 7.496, 13.661], [7.755, 9.486, 5.244], [6.931, 1.698, 5.019], [4.804, 4.522, 10.79], [2.521, 9.584, 11.598], [6.109, 5.636, 7.651], [7.339, 0.576, 7.38], [10.355, 2.718, 10.432], [2.779, 5.827, 8.257], [5.842, 5.8, 6.064], [6.678, 1.872, 8.147], [9.803, 2.257, 7.824], [6.895, 0.259, 5.821], [4.813, 9.138, 9.386], [1.066, 6.722, 12.671], [0.988, 5.272, 11.985], [10.271, 7.116, 8.036], [10.006, 3.238, 6.506], [2.721, 0.627, 12.069], [7.182, 1.828, 9.656], [5.298, 10.439, 5.823], [6.132, 5.129, 10.138], [6.569, 2.57, 12.411], [10.113, 4.796, 6.951], [2.876, 5.554, 6.657], [8.895, 7.682, 8.695], [8.744, 0.18, 10.99], [2.106, 9.044, 19.015], [6.182, 9.897, 9.932], [2.052, 9.424, 15.914], [5.143, 0.883, 15.28], [8.03, 8.326, 7.49], [3.712, 3.835, 9.765], [1.516, 6.285, 6.072], [2.971, 8.475, 12.688], [10.132, 9.968, 10.405], [4.183, 9.732, 7.989], [6.43, 1.022, 11.946], [0.881, 2.665, 5.856], [4.234, 6.1, 5.934], [9.448, 8.67, 9.795], [8.817, 1.052, 15.339], [3.539, 9.28, 10.367], [2.812, 5.237, 9.76], [3.01, 3.944, 6.464], [10.464, 6.344, 6.613], [6.355, 4.455, 5.249], [4.367, 0.51, 7.027], [1.921, 4.116, 12.671], [0.348, 0.445, 9.322], [6.344, 6.326, 9.086], [2.219, 2.569, 6.775], [7.271, 3.165, 5.663], [0.36, 2.035, 9.03], [5.343, 7.607, 9.203], [9.401, 7.14, 5.606], [5.075, 1.674, 7.929], [9.05, 7.223, 18.417], [9.087, 10.076, 23.553], [1.982, 4.261, 18.278], [0.18, 1.922, 20.368], [5.587, 8.612, 22.159], [9.152, 5.812, 19.847], [2.087, 0.835, 21.973], [2.088, 3.36, 22.161], [7.338, 0.869, 23.928], [7.378, 8.475, 18.686], [8.803, 9.79, 18.109], [7.33, 9.94, 20.205], [7.336, 7.494, 22.449], [3.835, 6.12, 23.92], [5.338, 3.487, 11.89], [3.655, 3.026, 18.446], [2.088, 10.077, 23.554], [3.838, 8.928, 23.98], [9.085, 0.83, 21.97], [5.671, 0.674, 19.856], [7.382, 2.044, 20.34], [8.028, 3.113, 12.006], [9.024, 1.862, 18.306], [7.245, 7.229, 20.312], [7.446, 3.298, 18.596], [3.837, 0.87, 23.924], [2.087, 8.61, 22.162], [5.732, 9.754, 18.254], [5.588, 6.086, 21.968], [1.992, 5.825, 19.764], [3.837, 2.245, 22.453], [9.087, 3.355, 22.164], [5.587, 4.829, 23.549], [7.334, 3.68, 23.979], [3.836, 7.496, 22.451], [0.297, 3.084, 18.653], [7.336, 8.928, 23.976], [4.0, 8.64, 18.578], [1.962, 1.775, 18.645], [0.338, 3.677, 23.979], [3.836, 4.727, 19.828], [5.588, 10.078, 23.553], [9.089, 8.607, 22.161], [0.334, 6.118, 23.929], [9.004, 0.576, 19.877], [5.573, 7.124, 18.199], [9.09, 6.079, 21.968], [1.991, 0.329, 19.973], [2.081, 6.084, 21.97], [3.838, 3.679, 23.979], [1.487, 6.751, 17.96], [0.216, 8.497, 18.439], [0.337, 7.49, 22.454], [7.321, 4.743, 20.053], [5.539, 5.794, 19.87], [3.959, 10.08, 20.044], [0.338, 8.926, 23.981], [7.336, 6.121, 23.92], [6.992, 8.05, 16.596], [2.087, 4.828, 23.552], [7.336, 2.242, 22.454], [0.786, 9.612, 16.873], [4.05, 2.088, 20.242], [0.338, 2.242, 22.453], [5.587, 3.362, 22.159], [3.359, 8.81, 16.668], [3.867, 7.232, 20.175], [0.356, 7.178, 20.306], [5.59, 0.836, 21.972], [9.087, 4.827, 23.553], [0.335, 0.867, 23.925], [3.993, 2.609, 14.191], [9.331, 3.314, 15.343], [7.547, 3.003, 16.492], [1.712, 5.317, 16.161], [3.698, 1.703, 16.932], [5.77, 4.522, 18.068], [7.394, 0.698, 16.573], [2.709, 0.339, 15.237], [0.549, 3.051, 16.465], [1.423, 8.563, 14.684], [0.36, 4.628, 20.11], [9.942, 4.771, 12.021], [5.977, 1.854, 18.23], [3.948, 4.42, 16.651], [5.171, 2.031, 14.484], [5.153, 4.953, 16.873], [6.149, 7.064, 16.828], [10.381, 5.208, 15.21], [5.765, 5.954, 16.136], [3.811, 0.959, 15.873], [9.18, 4.416, 18.265], [6.39, 2.488, 14.026], [2.07, 2.105, 13.385]]}, "structure_after_r2SCAN": {"cell_angstrom": [10.5, 10.5, 29.0], "elements": "O Si O O O O O O O O O O O Si Si Si O O Si Si O O O O Si Si O Si Si O Si O Si O O O O Si O Si Si O O O Si O O O O O Si O O O O O O O Si O Si O Si O O Si Si Si Si O O O O Hf O O O Hf O O O Hf O O Hf O O Hf Hf O O Hf O O O O Hf O O O O Hf Hf O Hf O Hf Hf O Hf O O O Hf O O Hf O O Hf O O O Hf Hf O Hf O O O O Hf Hf O O Hf O O O O O Hf O O Ce O Ce O O Ce O O O O O O O B B B O O B O O Ce", "tags": "1001100011101111001100100000111001101100011111010110100111100001110011001211212221112211222111111221212222212112122211212211211122122112211122211111111111111111111111", "positions_angstrom": [[-0.252, 10.351, 20.101], [8.002, 7.991, 5.905], [7.133, 3.147, 7.276], [7.887, 6.658, 9.392], [10.341, 2.393, 13.032], [8.863, 3.274, 5.368], [6.727, 7.056, 5.519], [1.797, 2.548, 8.355], [2.544, 6.604, 14.745], [3.818, 5.885, 10.974], [1.328, 5.402, 10.424], [3.029, 1.208, 6.441], [0.877, 9.537, 11.355], [7.157, 0.511, 10.626], [9.616, 3.222, 11.836], [1.971, 7.673, 13.69], [7.755, 9.486, 5.244], [6.931, 1.698, 5.019], [4.791, 4.545, 10.821], [2.518, 9.647, 11.624], [6.109, 5.636, 7.651], [7.339, 0.576, 7.38], [10.286, 2.808, 10.388], [2.779, 5.827, 8.257], [5.842, 5.8, 6.064], [6.678, 1.872, 8.147], [9.803, 2.257, 7.824], [6.895, 0.259, 5.821], [4.802, 9.156, 9.4], [0.967, 6.832, 12.698], [0.939, 5.367, 12.027], [10.271, 7.116, 8.036], [10.006, 3.238, 6.506], [2.71, 0.663, 12.18], [7.177, 1.843, 9.66], [5.298, 10.439, 5.823], [6.111, 5.123, 10.128], [6.526, 2.564, 12.487], [10.113, 4.796, 6.951], [2.876, 5.554, 6.657], [8.895, 7.682, 8.695], [8.722, 0.182, 11.001], [1.707, 9.688, 18.954], [6.169, 9.919, 9.938], [1.786, 9.639, 15.982], [4.907, 1.114, 15.543], [8.03, 8.326, 7.49], [3.663, 3.845, 9.837], [1.516, 6.285, 6.072], [2.946, 8.498, 12.683], [10.12, 9.987, 10.422], [4.183, 9.732, 7.989], [6.412, 1.04, 11.959], [0.881, 2.665, 5.856], [4.234, 6.1, 5.934], [9.462, 8.69, 9.778], [8.832, 1.704, 15.449], [3.534, 9.352, 10.386], [2.798, 5.275, 9.788], [3.01, 3.944, 6.464], [10.464, 6.344, 6.613], [6.355, 4.455, 5.249], [4.367, 0.51, 7.027], [1.867, 4.238, 12.749], [0.338, 0.491, 9.368], [6.33, 6.334, 9.089], [2.219, 2.569, 6.775], [7.271, 3.165, 5.663], [0.348, 2.068, 9.035], [5.331, 7.62, 9.219], [9.401, 7.14, 5.606], [5.075, 1.674, 7.929], [8.696, 7.646, 18.574], [8.688, 10.519, 23.706], [1.579, 4.76, 18.483], [-0.186, 2.37, 20.527], [5.187, 9.056, 22.313], [8.728, 6.259, 20.016], [1.688, 1.279, 22.126], [1.688, 3.804, 22.314], [6.938, 1.313, 24.082], [6.981, 8.854, 18.81], [8.415, 10.197, 18.216], [6.966, 10.337, 20.343], [6.937, 7.937, 22.603], [3.436, 6.564, 24.074], [5.344, 3.531, 11.942], [3.182, 3.474, 18.596], [1.688, 10.521, 23.708], [3.439, 9.371, 24.134], [8.686, 1.273, 22.123], [5.288, 0.998, 19.98], [6.987, 2.483, 20.479], [8.006, 3.121, 12.141], [8.754, 2.293, 18.436], [6.852, 7.632, 20.448], [7.103, 3.672, 18.694], [3.438, 1.313, 24.078], [1.688, 9.054, 22.315], [5.262, 9.976, 18.49], [5.188, 6.53, 22.121], [1.583, 6.263, 19.984], [3.437, 2.688, 22.607], [8.687, 3.799, 22.318], [5.188, 5.273, 23.703], [6.934, 4.123, 24.133], [3.436, 7.94, 22.604], [-0.103, 3.572, 18.837], [6.936, 9.371, 24.129], [3.542, 8.97, 18.769], [1.524, 2.24, 18.727], [-0.061, 4.12, 24.133], [3.414, 5.113, 20.051], [5.188, 10.522, 23.706], [8.689, 9.05, 22.315], [-0.065, 6.561, 24.083], [8.613, 1.014, 20.03], [5.096, 7.34, 18.371], [8.691, 6.523, 22.122], [1.614, 0.817, 20.1], [1.682, 6.528, 22.124], [3.438, 4.123, 24.132], [1.173, 7.233, 18.198], [-0.16, 8.944, 18.557], [-0.063, 7.934, 22.608], [6.891, 5.147, 20.137], [5.124, 6.13, 20.077], [3.539, 10.458, 20.249], [-0.062, 9.37, 24.134], [6.937, 6.564, 24.074], [6.59, 8.227, 16.805], [1.687, 5.272, 23.706], [6.936, 2.686, 22.608], [0.39, 9.722, 16.782], [3.73, 2.485, 20.288], [-0.062, 2.685, 22.607], [5.187, 3.805, 22.312], [3.008, 8.934, 16.781], [3.403, 7.636, 20.361], [-0.028, 7.647, 20.461], [5.19, 1.279, 22.126], [8.688, 5.271, 23.706], [-0.065, 1.311, 24.078], [3.883, 2.773, 14.242], [9.056, 3.905, 15.392], [7.294, 3.481, 16.568], [1.368, 5.826, 16.374], [3.58, 1.916, 17.306], [5.232, 4.601, 18.221], [7.346, 1.172, 16.626], [2.487, 0.643, 15.548], [0.205, 3.695, 16.632], [1.339, 8.881, 14.598], [-0.07, 5.08, 20.309], [9.903, 4.806, 12.066], [6.091, 1.882, 18.257], [3.473, 4.693, 16.744], [4.999, 2.121, 14.596], [4.71, 5.144, 17.021], [5.727, 7.261, 17.057], [10.098, 5.762, 15.271], [5.395, 6.13, 16.354], [3.62, 1.213, 16.201], [8.773, 4.865, 18.442], [6.263, 2.409, 14.096], [1.987, 2.204, 13.432]]}, "run_times": ["melt and quench of 2 cells with the learned potential PET-MAD, 64 runs (166 atoms): 3,548 to 6,232 s each on 4 vCPUs (AMD EPYC, Intel Xeon).", "r²SCAN relaxation, 127 runs (166 atoms): 503 to 9,206 s each on 16 vCPUs (AMD EPYC, Intel Xeon).", "HSE06 single point, 4 runs (166 atoms): 653 to 1,732 s each on 16 vCPUs (AMD EPYC, Intel Xeon)."]}